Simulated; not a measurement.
{"material": "Pb(111) on MgTiO₃(10−14) (ilmenite structure)", "family": "metal films on oxides and halides", "design": {"metal": "Pb(111)", "substrate": "MgTiO3(10-14)"}, "interface": "Pb(111) on MgTiO₃(10−14) (ilmenite structure)", "metal_structure": "fcc", "model": "A clean film on a clean face, at 0 K. It is strained to a common cell with at least six of its atoms to a layer, and never to a smaller one or a multiple of that, even where the two lattices match, so it usually meets the face at many different sites. The work of adhesion is the work to part them, or twice the metal's surface energy if that is less. The contact angle follows from it by the Young–Dupré equation.", "method": "r²SCAN+rVV10 with PAW at 450 eV, in the DFT code. The learned potential PET-MAD searched for the face's reconstruction and the film's placing, and DFT relaxed the lowest that it found, with the ceramic's lower half held and the film's outer layers rigid. There is no dipole correction. Each material's crystal and surface energy, and an insulator's band edges, were calculated once beforehand, and aren't among this design's timed runs.", "check_against_measurements": {"summary": "The work of adhesion was compared with published wetting, mostly read at second hand (Harding 1970, Ogino 1973, Li 1992, Gladkikh 2015, and others). Nearly all is of liquid drops, whose works were divided by 0.78, the median ratio of the liquids' measured tensions to the calculated surface energies. On 46 pairs, changes were 0.73 J/m² off, against 0.84 for predicting none, but changes of substrate alone were no better than predicting none, and Fe, Co and Ni on silica came out about 1 J/m² too low. So the least change is supported only for a change of metal. A single contact angle, fitted to all pairs, does better, at 0.60. Pairs that reacted in the laboratory were left out, though some are allowed here, such as Ti on MgO. The angle was not scored, and the height and the barrier are unchecked. Three pairs that were found later, on Y₂O₃ and BaTiO₃, were missed by 0.4 to 0.6 J/m², and leave those figures nearly as they are. Only 16 of the listed crystals were compared, so the rest are unchecked, as are films of Sb, Bi and compounds.", "properties": {"work of adhesion": {"bar": "missed, with an error in a change of 0.73 J/m² where at most 0.45 was allowed, and 73% of signs right where 80% were needed", "least_change_taken_as_resolved": "0.8 J/m²"}}, "failed": {"a work of adhesion's change between two substrates": "an error in a change of 0.68 J/m², against a bar of 0.45 and 0.60 for predicting no change"}}, "warnings": ["A barrier below about 1 eV may be no barrier at all, since r²SCAN's Fermi level stops near its own conduction edge, which lies up to 0.8 eV below HSE06's.", "There is no Hubbard U, and no spin unless the metal is a magnet, so electrons that pass to the oxide's cations are poorly described."], "work_of_adhesion_J_per_m2": 0.43, "work_to_part_J_per_m2": 0.43, "work_to_part_before_sides_relax_J_per_m2": 0.47, "work_to_part_by_PET_MAD_J_per_m2": 0.23, "given_back_as_sides_relax_J_per_m2": {"film": 0.01, "ceramic": 0.02}, "contact_angle_degrees": 94, "metal_surface_energy_J_per_m2": 0.47, "ceramic_surface_energy_mean_of_both_faces_J_per_m2": 1.35, "first_layer_above_highest_ceramic_atom_angstrom": 2.45, "first_layer_to_nearest_ceramic_atom": {"Pb–O": {"least_angstrom": 2.58, "mean_angstrom": 3.23, "film_atoms": 11, "film_atoms_near_the_least": 2, "near_means_within_angstrom": 0.35}, "Pb–Mg": {"least_angstrom": 3.64, "mean_angstrom": 4.2, "film_atoms": 11, "film_atoms_near_the_least": 3, "near_means_within_angstrom": 0.35}, "Pb–Ti": {"least_angstrom": 3.64, "mean_angstrom": 4.12, "film_atoms": 11, "film_atoms_near_the_least": 5, "near_means_within_angstrom": 0.35}}, "in_the_top_angstrom_of_a_cell_of_the_bare_face": "3 O and 1 Ti", "area_angstrom2": 112.4, "film_principal_strains": [-0.0059, -0.0329], "angle_as_laid_between_film_shortest_in_plane_bond_and_face_shortest_repeat_degrees": 22.8, "k_mesh": [3, 2, 1], "electron_barrier_with_HSE06_edges_eV": 0.9, "ceramic_HSE06_gap_on_its_mesh_eV": 5.34, "barrier_range_over_the_middle_atoms_eV": 0.16, "barrier_definition": "The bulk's HSE06 conduction edge, lined up on the electrostatic potential at the slab's middle atoms, less the slab's r²SCAN+rVV10 Fermi level. The range is the span of those atoms' line-ups. That span is between single sites of a thin, relaxed slab, and isn't the mean's error. In 173 test designs the innermost atoms alone moved the mean by at most about 0.25 eV.", "bulk_HSE06_and_r2SCAN_edges_seconds_on_16_CPUs": 20, "crystals": ["MgTiO₃ is indexed in R-3, with a = 5.043 Å, c = 13.833 Å, as DFT relaxed it. It started from the Crystallography Open Database's entry 9003758, which PET-MAD relaxed first."], "structure_relaxed_by_PET_MAD": {"cell_angstrom": [[-3.312, 8.345, 0.0], [-11.811, -4.172, 0.0], [0.0, 0.0, 32.947]], "elements": ["O", "O", "O", "O", "O", "O", "O", "O", "O", "Mg", "Mg", "Mg", "Ti", "Ti", "Ti", "Ti", "Ti", "Ti", "Mg", "Mg", "Mg", "O", "O", "O", "O", "O", "O", "O", "O", "O", "O", "O", "O", "O", "O", "O", "O", "O", "O", "Mg", "Mg", "Mg", "Ti", "Ti", "Ti", "Ti", "Ti", "Ti", "Mg", "Mg", "Mg", "O", "O", "O", "O", "O", "O", "O", "O", "O", "O", "O", "O", "O", "O", "O", "O", "O", "O", "Mg", "Mg", "Mg", "Ti", "Ti", "Ti", "Ti", "Ti", "Ti", "Mg", "Mg", "Mg", "O", "O", "O", "O", "O", "O", "O", "O", "O", "O", "O", "O", "O", "O", "O", "O", "O", "O", "Mg", "Mg", "Mg", "Ti", "Ti", "Ti", "Ti", "Ti", "Ti", "Mg", "Mg", "Mg", "O", "O", "O", "O", "O", "O", "O", "O", "O", "Pb", "Pb", "Pb", "Pb", "Pb", "Pb", "Pb", "Pb", "Pb", "Pb", "Pb", "Pb", "Pb", "Pb", "Pb", "Pb", "Pb", "Pb", "Pb", "Pb", "Pb", "Pb", "Pb", "Pb", "Pb", "Pb", "Pb", "Pb", "Pb", "Pb", "Pb", "Pb", "Pb", "Pb", "Pb", "Pb", "Pb", "Pb", "Pb", "Pb", "Pb", "Pb", "Pb", "Pb"], "positions_angstrom": [[-9.912, 2.451, 5.5], [-12.745, -1.721, 5.5], [-7.08, 6.624, 5.5], [-12.608, 3.218, 6.184], [-3.63, 3.218, 6.184], [-6.463, -0.955, 6.184], [-7.519, 4.124, 6.15], [-10.352, -0.049, 6.15], [-1.374, -0.049, 6.15], [-14.564, 3.898, 6.618], [-5.586, 3.898, 6.618], [-8.418, -0.275, 6.618], [-11.406, 1.843, 6.478], [-2.428, 1.843, 6.478], [-8.574, 6.015, 6.478], [-8.815, 3.041, 6.797], [-11.648, -1.131, 6.797], [-5.982, 7.214, 6.797], [-11.886, 4.89, 7.056], [-2.908, 4.89, 7.056], [-5.741, 0.718, 7.056], [-9.894, 4.713, 7.119], [-12.727, 0.54, 7.119], [-3.748, 0.54, 7.119], [-10.54, -2.712, 7.176], [-4.874, 5.633, 7.176], [-7.707, 1.461, 7.176], [-10.497, 2.239, 8.0], [-1.518, 2.239, 8.0], [-7.664, 6.412, 8.0], [-8.418, -1.578, 8.139], [-2.752, 6.767, 8.139], [-5.585, 2.595, 8.139], [-8.263, 3.43, 8.873], [-11.096, -0.743, 8.873], [-2.118, -0.743, 8.873], [-12.288, 4.28, 8.94], [-3.309, 4.28, 8.94], [-6.142, 0.107, 8.94], [-10.276, 3.95, 9.203], [-13.109, -0.222, 9.203], [-4.131, -0.222, 9.203], [-10.104, -2.263, 9.178], [-4.438, 6.082, 9.178], [-7.271, 1.909, 9.178], [-13.548, 3.1, 9.631], [-4.57, 3.1, 9.631], [-7.402, -1.072, 9.631], [-10.489, 1.04, 9.638], [-1.51, 1.04, 9.638], [-7.656, 5.212, 9.638], [-11.334, -3.472, 9.895], [-5.668, 4.873, 9.895], [-8.5, 0.7, 9.895], [-9.699, 5.748, 9.95], [-12.532, 1.576, 9.95], [-3.553, 1.576, 9.95], [-9.06, -1.806, 10.678], [-3.394, 6.539, 10.678], [-6.227, 2.367, 10.678], [-10.335, 2.782, 10.856], [-1.357, 2.782, 10.856], [-4.19, -1.39, 10.856], [-13.009, 3.565, 11.612], [-4.03, 3.564, 11.611], [-6.863, -0.607, 11.614], [-8.065, 4.445, 11.659], [-10.897, 0.273, 11.661], [-1.921, 0.274, 11.661], [-15.052, 4.106, 11.878], [-6.071, 4.11, 11.875], [-8.904, -0.066, 11.881], [-12.002, 2.04, 11.898], [-3.024, 2.039, 11.899], [-9.167, 6.213, 11.9], [-9.308, 3.242, 12.342], [-12.142, -0.93, 12.34], [-3.163, -0.932, 12.345], [-9.118, -2.971, 12.314], [-3.452, 5.373, 12.313], [-6.284, 1.202, 12.311], [-10.421, 5.026, 12.61], [-13.253, 0.853, 12.611], [-4.277, 0.856, 12.618], [-8.303, 1.715, 12.696], [-11.137, -2.456, 12.692], [-5.472, 5.891, 12.688], [-10.983, 2.543, 13.413], [-2.006, 2.543, 13.415], [-4.84, -1.631, 13.419], [-8.902, -1.269, 13.558], [-3.244, 7.074, 13.55], [-6.068, 2.901, 13.546], [-8.858, 3.682, 14.391], [-11.692, -0.494, 14.393], [-2.714, -0.489, 14.394], [-12.827, 4.588, 14.455], [-3.844, 4.589, 14.453], [-6.682, 0.414, 14.473], [-10.833, 4.388, 14.476], [-1.853, 4.386, 14.482], [-4.687, 0.217, 14.49], [-7.79, 2.104, 14.72], [-10.617, -2.066, 14.717], [-4.941, 6.29, 14.722], [-14.127, 3.29, 15.057], [-5.154, 3.309, 15.048], [-7.978, -0.882, 15.068], [-11.007, 1.258, 14.948], [-2.024, 1.264, 14.954], [-8.162, 5.429, 14.961], [-9.059, 1.027, 15.419], [-11.883, -3.15, 15.418], [-6.206, 5.184, 15.408], [-6.822, -2.283, 15.384], [-12.963, 1.898, 15.371], [-3.99, 1.899, 15.396], [-9.513, -1.496, 16.07], [-3.842, 6.857, 16.063], [-6.68, 2.69, 16.06], [-7.151, 6.72, 18.589], [-10.181, 8.238, 18.71], [-13.095, 6.349, 18.57], [-4.194, 8.593, 18.582], [-10.309, 11.628, 18.553], [-13.225, 9.754, 18.639], [-16.157, 7.842, 18.589], [-7.234, 10.113, 18.484], [-10.045, 4.843, 18.595], [-16.258, 11.255, 18.689], [-7.399, 13.514, 18.605], [-5.179, 6.86, 21.421], [-8.203, 8.397, 21.444], [-11.147, 6.501, 21.506], [-14.072, 4.581, 21.507], [-8.345, 11.795, 21.461], [-11.273, 9.91, 21.502], [-14.214, 8.017, 21.475], [-5.294, 10.284, 21.376], [-11.413, 13.343, 21.454], [-14.308, 11.438, 21.442], [-17.254, 9.508, 21.464], [-3.285, 7.108, 24.587], [-6.336, 8.626, 24.587], [-9.256, 6.729, 24.587], [-12.176, 4.833, 24.587], [-6.467, 12.04, 24.587], [-9.387, 10.143, 24.587], [-12.307, 8.246, 24.587], [-15.227, 6.35, 24.587], [-9.518, 13.557, 24.587], [-12.438, 11.66, 24.587], [-15.358, 9.764, 24.587], [-7.266, 6.856, 27.447], [-10.317, 8.373, 27.447], [-13.237, 6.476, 27.447], [-4.346, 8.752, 27.447], [-10.448, 11.787, 27.447], [-13.368, 9.89, 27.447], [-16.288, 7.994, 27.447], [-7.397, 10.27, 27.447], [-10.186, 4.959, 27.447], [-16.419, 11.408, 27.447], [-7.528, 13.683, 27.447]]}, "structure_relaxed_by_DFT": {"cell_angstrom": [[-3.312, 8.345, 0.0], [-11.811, -4.172, 0.0], [0.0, 0.0, 32.947]], "elements": ["O", "O", "O", "O", "O", "O", "O", "O", "O", "Mg", "Mg", "Mg", "Ti", "Ti", "Ti", "Ti", "Ti", "Ti", "Mg", "Mg", "Mg", "O", "O", "O", "O", "O", "O", "O", "O", "O", "O", "O", "O", "O", "O", "O", "O", "O", "O", "Mg", "Mg", "Mg", "Ti", "Ti", "Ti", "Ti", "Ti", "Ti", "Mg", "Mg", "Mg", "O", "O", "O", "O", "O", "O", "O", "O", "O", "O", "O", "O", "O", "O", "O", "O", "O", "O", "Mg", "Mg", "Mg", "Ti", "Ti", "Ti", "Ti", "Ti", "Ti", "Mg", "Mg", "Mg", "O", "O", "O", "O", "O", "O", "O", "O", "O", "O", "O", "O", "O", "O", "O", "O", "O", "O", "Mg", "Mg", "Mg", "Ti", "Ti", "Ti", "Ti", "Ti", "Ti", "Mg", "Mg", "Mg", "O", "O", "O", "O", "O", "O", "O", "O", "O", "Pb", "Pb", "Pb", "Pb", "Pb", "Pb", "Pb", "Pb", "Pb", "Pb", "Pb", "Pb", "Pb", "Pb", "Pb", "Pb", "Pb", "Pb", "Pb", "Pb", "Pb", "Pb", "Pb", "Pb", "Pb", "Pb", "Pb", "Pb", "Pb", "Pb", "Pb", "Pb", "Pb", "Pb", "Pb", "Pb", "Pb", "Pb", "Pb", "Pb", "Pb", "Pb", "Pb", "Pb"], "positions_angstrom": [[-9.912, 2.451, 5.5], [-12.745, -1.721, 5.5], [-7.08, 6.624, 5.5], [-12.608, 3.218, 6.184], [-3.63, 3.218, 6.184], [-6.463, -0.955, 6.184], [-7.519, 4.124, 6.15], [-10.352, -0.049, 6.15], [-1.374, -0.049, 6.15], [-14.564, 3.898, 6.618], [-5.586, 3.898, 6.618], [-8.418, -0.275, 6.618], [-11.406, 1.843, 6.478], [-2.428, 1.843, 6.478], [-8.574, 6.015, 6.478], [-8.815, 3.041, 6.797], [-11.648, -1.131, 6.797], [-5.982, 7.214, 6.797], [-11.886, 4.89, 7.056], [-2.908, 4.89, 7.056], [-5.741, 0.718, 7.056], [-9.894, 4.713, 7.119], [-12.727, 0.54, 7.119], [-3.748, 0.54, 7.119], [-10.54, -2.712, 7.176], [-4.874, 5.633, 7.176], [-7.707, 1.461, 7.176], [-10.497, 2.239, 8.0], [-1.518, 2.239, 8.0], [-7.664, 6.412, 8.0], [-8.418, -1.578, 8.139], [-2.752, 6.767, 8.139], [-5.585, 2.595, 8.139], [-8.263, 3.43, 8.873], [-11.096, -0.743, 8.873], [-2.118, -0.743, 8.873], [-12.288, 4.28, 8.94], [-3.309, 4.28, 8.94], [-6.142, 0.107, 8.94], [-10.276, 3.95, 9.203], [-13.109, -0.222, 9.203], [-4.131, -0.222, 9.203], [-10.104, -2.263, 9.178], [-4.438, 6.082, 9.178], [-7.271, 1.909, 9.178], [-13.548, 3.1, 9.631], [-4.57, 3.1, 9.631], [-7.402, -1.072, 9.631], [-10.489, 1.04, 9.638], [-1.51, 1.04, 9.638], [-7.656, 5.212, 9.638], [-11.334, -3.472, 9.895], [-5.668, 4.873, 9.895], [-8.5, 0.7, 9.895], [-9.699, 5.748, 9.95], [-12.532, 1.576, 9.95], [-3.553, 1.576, 9.95], [-9.06, -1.806, 10.678], [-3.394, 6.539, 10.678], [-6.227, 2.367, 10.678], [-10.335, 2.782, 10.856], [-1.357, 2.782, 10.856], [-4.19, -1.39, 10.856], [-13.007, 3.568, 11.586], [-4.028, 3.568, 11.584], [-6.862, -0.605, 11.586], [-8.064, 4.45, 11.632], [-10.897, 0.277, 11.633], [-1.919, 0.278, 11.633], [-15.054, 4.112, 11.895], [-6.075, 4.114, 11.89], [-8.908, -0.062, 11.898], [-11.99, 2.044, 11.914], [-3.012, 2.044, 11.913], [-9.156, 6.217, 11.914], [-9.298, 3.25, 12.353], [-12.132, -0.922, 12.353], [-3.152, -0.924, 12.353], [-9.109, -2.978, 12.33], [-3.442, 5.366, 12.329], [-6.276, 1.193, 12.325], [-10.417, 5.032, 12.602], [-13.25, 0.859, 12.603], [-4.274, 0.862, 12.603], [-8.298, 1.724, 12.657], [-11.131, -2.448, 12.656], [-5.466, 5.899, 12.65], [-10.975, 2.538, 13.408], [-1.999, 2.539, 13.407], [-4.831, -1.633, 13.408], [-8.902, -1.258, 13.534], [-3.241, 7.088, 13.527], [-6.07, 2.914, 13.52], [-8.844, 3.694, 14.355], [-11.679, -0.481, 14.354], [-2.701, -0.476, 14.355], [-12.816, 4.601, 14.391], [-3.834, 4.604, 14.384], [-6.671, 0.428, 14.394], [-10.827, 4.402, 14.503], [-1.848, 4.4, 14.509], [-4.682, 0.234, 14.504], [-7.764, 2.106, 14.693], [-10.595, -2.064, 14.693], [-4.92, 6.292, 14.696], [-14.122, 3.312, 15.046], [-5.148, 3.33, 15.029], [-7.972, -0.859, 15.052], [-10.995, 1.257, 14.983], [-2.013, 1.262, 14.979], [-8.153, 5.432, 14.983], [-9.034, 1.02, 15.373], [-11.864, -3.154, 15.376], [-6.189, 5.184, 15.363], [-6.812, -2.251, 15.337], [-12.956, 1.925, 15.328], [-3.982, 1.931, 15.339], [-9.504, -1.491, 16.032], [-3.834, 6.856, 16.028], [-6.667, 2.694, 16.023], [-7.215, 6.707, 18.459], [-10.253, 8.263, 18.548], [-13.172, 6.36, 18.535], [-4.281, 8.63, 18.465], [-10.405, 11.656, 18.502], [-13.313, 9.766, 18.481], [-16.225, 7.849, 18.394], [-7.336, 10.133, 18.431], [-10.131, 4.842, 18.435], [-16.352, 11.292, 18.505], [-7.472, 13.524, 18.512], [-5.218, 6.937, 21.279], [-8.242, 8.455, 21.239], [-11.157, 6.563, 21.349], [-14.084, 4.63, 21.346], [-8.351, 11.866, 21.349], [-11.3, 9.963, 21.332], [-14.245, 8.085, 21.318], [-5.301, 10.351, 21.192], [-11.445, 13.393, 21.296], [-14.333, 11.501, 21.191], [-17.27, 9.572, 21.261], [-3.202, 7.074, 24.311], [-6.253, 8.591, 24.311], [-9.173, 6.694, 24.311], [-12.094, 4.798, 24.311], [-6.384, 12.005, 24.311], [-9.304, 10.108, 24.311], [-12.224, 8.212, 24.311], [-15.144, 6.315, 24.311], [-9.435, 13.522, 24.311], [-12.355, 11.626, 24.311], [-15.275, 9.729, 24.311], [-7.183, 6.821, 27.171], [-10.234, 8.338, 27.171], [-13.154, 6.442, 27.171], [-4.263, 8.718, 27.171], [-10.365, 11.752, 27.171], [-13.285, 9.855, 27.171], [-16.205, 7.959, 27.171], [-7.314, 10.235, 27.171], [-10.103, 4.924, 27.171], [-16.336, 11.373, 27.171], [-7.445, 13.649, 27.171]]}, "run_times": ["search of a film's placings with PET-MAD (164 atoms): 93 s on 16 vCPUs (AMD EPYC).", "r²SCAN+rVV10 relaxation of a slab, 5 runs (44 to 164 atoms): 48 to 436 s each on 16 vCPUs (AMD EPYC, Intel Xeon).", "r²SCAN+rVV10 levels of a slab (164 atoms): 142 s on 16 vCPUs (AMD EPYC)."]}